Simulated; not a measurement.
{"formula": "LiCoO2", "space_group": "R-3m", "property": "the electronic and static permittivities, Born charges and optical vibrations at Γ", "method": {"name": "the dielectric response, starting from the crystal as relaxed in BLYP", "program": "our DFT code", "run_in": "BLYP", "as_run": ["Our DFT code calculated the response to a field and the vibrations at Γ by perturbation theory in BLYP, for the relaxed crystal."], "by_quantity": ["birefringence: BLYP, of the electrons alone, at long wavelengths; in size", "refractive index: BLYP, of the electrons alone, at long wavelengths"], "in_general": "Perturbation theory gives the electronic permittivity and, except in most magnets, the Born charges. Where it can't take the ground state's functional, another stands in. Harmonic vibrations give the ions' part. Against measurements, r²SCAN's electronic permittivity was typically 5% off (HSE06's 2%), at worst 31% high or 66% low, and the top frequency 3%. Across 120 crystals, r²SCAN's static permittivity was typically 4% off below 20, and 21% above. Our DFT code gives the electrons' response and force constants. A repeat uses VASP. Our own scripts take slopes where runs give only forces or Berry phases, impose symmetry and sum rules, find the modes, and apply Gonze and Lee's formulas.", "caveats": ["In our tests r²SCAN's ε∞ was 7% above measurement in GaAs, but 29% in Cu₂O, whose band edge has d states."]}, "notes": ["Our DFT code calculated the response to a field and the vibrations at Γ by perturbation theory in BLYP, for the relaxed crystal."], "caution": "Some of these results are doubtful; see the notes after them.", "structure": {"cell": {"a": 2.88, "c": 14.181}, "sites": [["Li", "3a", 0, 0, 0], ["Co", "3b", 0, 0, 0.5], ["O", "6c", 0, 0, 0.2391]], "relaxed_in": "BLYP", "starting_structure": "a measured one from the Crystallography Open Database"}, "values": {"electronic_permittivity": 7.74, "static_permittivity": 20.0, "refractive_index": 2.783, "birefringence": 0.974, "lowest_optical_vibration_at_Γ_in_cm⁻¹": 179, "highest_vibration_at_Γ_without_the_longitudinal_shift_in_cm⁻¹": 559, "highest_vibration_at_Γ_with_the_longitudinal_shift_in_cm⁻¹": 601}, "notes_on_the_results": {"notes": ["Electronic permittivity ε∞, with the ions held: 9.42 in the plane of a and b and 4.39 along c, with a mean of 7.74. Well below the gap and above the vibrations, the mean gives a refractive index of 2.783, and the birefringence is 0.974, with the lower index for a field along c. In BLYP, whose gaps are usually too narrow, the least direct gap is only 1.18 eV, so the index and the figures that follow from it may be too large. In our tests r²SCAN's ε∞ was 7% above measurement in GaAs, but 29% in Cu₂O, whose band edge has d states.", "Born charges in e, as means over directions: Li +1.38 (principal values +1.20, +1.20 and +1.74), Co +2.21 (principal values +0.93, +2.84 and +2.84), O −1.80 (principal values −2.02, −2.02 and −1.34).", "Static permittivity, with the ions free and the cell held: 23.6 in the plane of a and b and 12.7 along c, with a mean of 20.0. Of the 12.2 that the ions add to the mean, 6.89 comes from the vibration at 179 cm⁻¹ (kinetic energy 93% Li), 2.70 from that at 336 cm⁻¹ (83% Li and 17% O) and 2.56 from that at 488 cm⁻¹ (65% O and 35% Co). The polar vibrations' mean frequency, weighted by what each adds and taken over inverse squares, is 221 cm⁻¹.", "Optical vibrations at Γ, without the longitudinal shift, in cm⁻¹: 179* (×2), 336*, 430 (×2), 488* (×2), 521*, 559. Those marked * are infrared-active. The lowest one's kinetic energy is 93% Li, and the highest one's 100% O. With the field that a long polar wave brings, the highest frequency in any direction is 601 cm⁻¹, and that vibration's kinetic energy is 56% O, 31% Li and 13% Co."], "on_the_method": {"caveats": ["In BLYP, whose gaps are usually too narrow, the least direct gap is only 1.18 eV, so the index and the figures that follow from it may be too large."]}}, "run_times": {"this_calculation": ["Our DFT code, BLYP DFPT Γ-point phonons, permittivity and Born charges with their ground state (4 atoms, 864 k-points, 864-point k-mesh for the field's response in a reduced basis): 68 s on 4 vCPUs (AMD EPYC)."]}}